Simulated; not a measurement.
{"material": "amorphous SiO₂", "defect": "Ge in place of Si", "method": "These results are calculated by density functional theory, in the hybrid HSE06 unless a key names another functional. The film is modelled by 6 periodic cells, with no surface, which were chosen from 12 for a low energy, a wide gap and few dangling bonds. First the learned potential PET-MAD-S 1.6 quenched them from the melt at about 80 K/ps, with springs to keep hot anions from pairing. r²SCAN then aged each by keeping whichever of over 100 local disturbances lowered it, and r²SCAN+rVV10 relaxed it to zero stress. Plain r²SCAN then relaxed its atoms once more. Each site is a random Si atom of a cell. The film only relaxes about the defect, and isn't melted or annealed with it, so an impurity that was there during growth may be bonded otherwise. Our plane-wave PAW DFT code relaxed each charge at fixed volume and spin, first in r²SCAN (500 eV) from distorted starts and from the neighbouring charges' structures, and then in HSE06 (450 eV) from the best of those, at the k-point (¼, ¼, ¼), with Γ too for the band edges. Spin–orbit coupling and zero-point motion are left out. Charged cells have Kumagai and Oba's correction, and vertical levels that of Gake et al., both in our own code, with the film's dielectric constants from perturbation theory in r²SCAN, at Γ in one to three of its cells.", "known_error": "In our tests, mostly on vacancies, H and main-group guests in oxides and nitrides, a site's thermodynamic level in HSE06 moved by 0.05 eV in VASP at the same structures (root mean square), by 0.2 in a cell four times as large, and by 0.2 with 60% more starts, which moved a mean of six sites by 0.1. Most hardly moved, and a few by 1 eV or more. Those starts moved HSE06's vertical levels by 0.4 eV, and formation energies in both HSE06 and r²SCAN by 0.2, apart from two sites in Si₃N₄. Where we compared them, HSE06's gaps of such cells lay from about 1.5 eV under measured ones (SiO₂ and AlN) to about 1 over (Nb₂O₅), so whether a level near an edge is in a real film's gap isn't settled.", "check_against_measurements": "In HSE06, eleven vertical levels in amorphous oxides were 0.9 eV from measured absorption, photoemission and detrapping energies (root mean square), which misses our bar of 0.6, though an absorption also has the attraction that these leave out. The error in a change was 1.2 eV, against 2.1 for predicting none. HSE06's thermodynamic levels in two silicate glasses failed against redox potentials in melts: under 80% of pairs were in order, and changes were worse than predicting none. A melt compensates each charge and these cells don't, and the errors follow the defect's charge, by about 1 eV for each unit.", "warnings": ["Some of these results are doubtful; see the notes after them."], "definitions": "A level is the Fermi level at which two relaxed charges are equal in energy, whatever barrier lies between them. A vertical level keeps the atoms of its first charge, and has no attraction between electron and hole. Each method's edges are its own highest filled and lowest empty levels of the same cell with nothing added. They can be tail states, and they and the film's own traps can lie on the miscoordinated atoms that a fast quench leaves. U is the level at which a charge gains an electron less that at which it loses one. It is given only at sites where every carrier is on or beside the defect, and the spin on the Ge changes in both steps with no bond between anions made or broken, so its mean needn't be the difference of the mean levels. A carrier counts as spread if under about half of it lies in a sphere of 15 atoms' volume. So small a cell can't hold a shallow, hydrogen-like state. A state with no unpaired electron is spin-restricted. Each method has its own state of each charge, which is the lowest that it found, except that one with a spread carrier has to be 0.7 eV lower to count, and one with a carrier trapped elsewhere 0.5 eV. Charges that weren't tried can be lower, as the film itself can trap further carriers. A bond is any contact within 0.45 Å of the covalent radii's sum that no third atom bridges at over 80°. Formation energies have the Fermi level at the method's own valence edge, and exchange atoms with Ge and Si. They leave out what the glass itself gained, where undoing the defect shows a gain. If the Ge held all the change, its formal valence would be the charge plus 4.", "charges_tried": ["+1", "0", "−1", "−2"], "sites": 6, "levels": [{"charges": "+1/0", "above_valence_edge_in_hse06_ev": {"mean": -0.26, "standard_deviation": 0.19, "sites": 6}, "below_conduction_edge_in_hse06_ev": {"mean": 7.75, "standard_deviation": 0.19, "sites": 6}, "above_valence_edge_by_site_in_hse06_ev": [-0.35, 0.01, -0.4, -0.37, -0.42, -0.04], "above_valence_edge_where_all_carriers_are_on_or_beside_the_defect_in_hse06_ev": {"mean": -0.3, "standard_deviation": 0.18, "sites": 5}, "above_valence_edge_in_r2scan_ev": {"mean": -0.33, "sites": 1}, "notes_on_hse06": ["At 5 of the 6 sites it lies below the valence edge, so charge +1 is at best metastable.", "At 5 of the 6 sites the spin changes on the atoms beside the Ge, and hardly on the Ge itself.", "At 1 of the 6 sites a carrier lies mainly on the film's atoms beyond the defect's first neighbours at charge +1, in a trap that the film has anyway or that the defect made."]}, {"charges": "0/−1", "above_valence_edge_in_hse06_ev": {"mean": 6.76, "standard_deviation": 0.12, "sites": 6}, "below_conduction_edge_in_hse06_ev": {"mean": 0.73, "standard_deviation": 0.14, "sites": 6}, "above_valence_edge_by_site_in_hse06_ev": [6.77, 6.61, 6.7, 6.67, 6.93, 6.87], "above_valence_edge_in_r2scan_ev": {"mean": 5.73, "standard_deviation": 0.12, "sites": 6}}, {"charges": "−1/−2", "above_valence_edge_in_hse06_ev": {"mean": 6.44, "standard_deviation": 0.49, "sites": 6}, "below_conduction_edge_in_hse06_ev": {"mean": 1.05, "standard_deviation": 0.5, "sites": 6}, "above_valence_edge_by_site_in_hse06_ev": [6.23, 6.54, 6.69, 5.54, 6.82, 6.83], "above_valence_edge_in_r2scan_ev": {"mean": 5.53, "standard_deviation": 0.47, "sites": 6}}, {"charges": "0/−2", "above_valence_edge_in_hse06_ev": {"mean": 6.6, "standard_deviation": 0.28, "sites": 6}, "below_conduction_edge_in_hse06_ev": {"mean": 0.89, "standard_deviation": 0.3, "sites": 6}, "above_valence_edge_by_site_in_hse06_ev": [6.5, 6.58, 6.7, 6.11, 6.88, 6.85], "above_valence_edge_in_r2scan_ev": {"mean": 5.63, "standard_deviation": 0.27, "sites": 6}}], "vertical_levels": [{"from_charge": "+1", "to_charge": "0", "above_valence_edge_in_hse06_ev": {"mean": 1.15, "standard_deviation": 0.34, "sites": 5}, "below_conduction_edge_in_hse06_ev": {"mean": 6.35, "standard_deviation": 0.34, "sites": 5}, "above_valence_edge_by_site_in_hse06_ev": [0.9, 1.71, 1.16, 1.07, 0.88, null], "notes_on_hse06": ["At 1 of the 6 sites there is no value, as a carrier lay away from the defect, the orbital nearest the gap wasn't the defect's, the changed state wasn't found on it, or a calculation failed. The mean leaves such sites out."]}, {"from_charge": "−1", "to_charge": "0", "above_valence_edge_in_hse06_ev": {"mean": 3.98, "standard_deviation": 0.19, "sites": 6}, "below_conduction_edge_in_hse06_ev": {"mean": 3.51, "standard_deviation": 0.19, "sites": 6}, "above_valence_edge_by_site_in_hse06_ev": [4.2, 3.79, 3.87, 3.79, 4.19, 4.06]}, {"from_charge": "−1", "to_charge": "−2", "above_valence_edge_in_hse06_ev": {"mean": 8.48, "standard_deviation": 0.11, "sites": 6}, "below_conduction_edge_in_hse06_ev": {"mean": -0.99, "standard_deviation": 0.13, "sites": 6}, "above_valence_edge_by_site_in_hse06_ev": [8.48, 8.35, 8.4, 8.44, 8.62, 8.58], "notes_on_hse06": ["At all 6 sites it lies within the conduction band."]}, {"from_charge": "−2", "to_charge": "−1", "above_valence_edge_in_hse06_ev": {"mean": 4.43, "standard_deviation": 0.54, "sites": 6}, "below_conduction_edge_in_hse06_ev": {"mean": 3.06, "standard_deviation": 0.56, "sites": 6}, "above_valence_edge_by_site_in_hse06_ev": [3.85, 4.49, 4.84, 3.69, 4.76, 4.98]}], "u_by_charge_in_hse06_ev": {"−1": {"mean": -0.32, "standard_deviation": 0.44, "sites": 6}}, "states_in_hse06": [{"charge": "+1", "sites_by_where_its_carriers_lie": {"on or beside the defect": 5, "some trapped elsewhere in the film": 1}, "sites_where_it_is_the_lowest_of_the_charges_tried_somewhere_in_the_gap": 1, "sites_by_unpaired_electrons": {"1": 6}, "sites_by_element_with_most_spin": {"O": 6}, "the_guests_spin_and_bonds_are_of": "the 5 of these sites with no carrier elsewhere", "spin_on_the_added_Ge_where_the_state_has_unpaired_electrons": {"mean": -0.01, "standard_deviation": 0.0, "sites": 5}, "bonds_of_the_added_Ge": {"O": {"mean_number": 4.0, "mean_length_angstrom": 1.74}}, "formation_energy_in_r2scan_ev": {"mean": 4.49, "sites": 1}}, {"charge": "0", "sites_where_it_is_the_lowest_of_the_charges_tried_somewhere_in_the_gap": 6, "sites_by_unpaired_electrons": {"0": 6}, "bonds_of_the_added_Ge": {"O": {"mean_number": 4.0, "mean_length_angstrom": 1.72}}, "formation_energy_in_r2scan_ev": {"mean": 3.96, "standard_deviation": 0.15, "sites": 6}}, {"charge": "−1", "sites_by_where_its_carriers_lie": {"on or beside the defect": 6}, "sites_where_it_is_the_lowest_of_the_charges_tried_somewhere_in_the_gap": 0, "sites_by_unpaired_electrons": {"1": 6}, "sites_by_element_with_most_spin": {"Ge": 6}, "spin_on_the_added_Ge_where_the_state_has_unpaired_electrons": {"mean": 0.51, "standard_deviation": 0.03, "sites": 6}, "bonds_of_the_added_Ge": {"O": {"mean_number": 4.0, "mean_length_angstrom": 1.86}}, "formation_energy_in_r2scan_ev": {"mean": 9.69, "standard_deviation": 0.18, "sites": 6}}, {"charge": "−2", "sites_by_where_its_carriers_lie": {"on or beside the defect": 6}, "sites_where_it_is_the_lowest_of_the_charges_tried_somewhere_in_the_gap": 6, "sites_by_unpaired_electrons": {"0": 6}, "bonds_of_the_added_Ge": {"O": {"mean_number": 3.2, "mean_length_angstrom": 1.93}}, "formation_energy_in_r2scan_ev": {"mean": 15.22, "standard_deviation": 0.52, "sites": 6}}], "film": {"cells": 6, "atoms_in_a_cell": {"O": 72, "Si": 36}, "atoms_of_all_its_cells_by_number_of_bonds_in_r2scan": {"O": {"2": 432}, "Si": {"4": 216}}, "density_in_r2scan_rvv10_g_per_cm3": 2.26, "static_dielectric_constant_in_r2scan": 3.8, "electronic_dielectric_constant_in_r2scan": 2.14, "gap_in_hse06_ev": 7.49, "gap_in_r2scan_ev": 6.37, "cells_found_to_trap_one_hole_stably_with_nothing_added_in_hse06": "2 of 6", "cells_found_to_trap_one_electron_stably_with_nothing_added_in_hse06": "1 of 6"}, "notes_on_the_results": {"warnings": ["HSE06 often shares a hole between two O in silica, as at five of our six sites of Al there, where spin resonance finds it on one."]}, "run_times": ["a batch of r²SCAN relaxations in our DFT code, 104 runs (108 atoms): 15 to 845 s each on 16 vCPUs (AMD EPYC, Intel Xeon).", "a batch of r²SCAN single points in our DFT code, 6 runs (108 atoms): 9 to 12 s each on 16 vCPUs (AMD EPYC).", "a batch of HSE06 relaxations in our DFT code, 38 runs (108 atoms): 54 to 1,750 s each on 16 vCPUs (AMD EPYC).", "a batch of HSE06 single points in our DFT code, 12 runs (108 atoms): 28 to 660 s each on 16 vCPUs (AMD EPYC)."]}